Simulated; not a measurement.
{"formula": "LaCuTeS", "space_group": "P2_1/c", "property": "point defect", "of": {"defect": "Mg on La's site"}, "method": {"name": "r²SCAN supercell at one k-point, searched from several starting structures in PBEsol, corrected for its size, and set against HSE06's band edges", "program": "VASP 6.6.1, with our DFT code for the band edges and the permittivity, and pydefect 0.10.1 for the correction", "known_error": "Twenty-four acceptors' levels were 0.26 eV from measured ones on average, and mostly too deep; formation energies were 0.5 eV off for Schottky and Frenkel pairs, nearly all in halides, and a like calculation of neutral oxygen vacancies was 0.8 eV off."}, "notes": ["Charges from +1 to −1 were calculated, in a supercell of 48 atoms whose images lie 10.2 Å apart. There, at one mean-value k-point, away from Γ, VASP relaxed nine defect structures with PBEsol, and then, with r²SCAN, the best at each charge that the defect held. A relaxation stops, often at its first step in the second functional, once it is predicted to gain under 4 meV more in the first or 8 meV in the second, and that gain is counted. One that runs out of steps may have up to 50 meV left. The size correction (after Kumagai and Oba) uses a static permittivity of 20 to 26 by axis.", "Only the nearest neighbours are listed, so longer bonds may be left out.", "The remaining notes are on the crystal's structure and ground state.", "r²SCAN puts Cu's and Ag's filled d levels too high, so such a compound's gap is typically 0.6 to 1.1 eV too narrow, and can close.", "With spin–orbit coupling a gap in r²SCAN is usually too narrow, so it needn't be nearer the real one than the gap without."], "caution": "Some of these results are doubtful; see the notes after them.", "structure": {"cell": {"a": 6.514, "b": 7.792, "c": 7.512, "beta": 94.69}, "sites": [["La", "4e", 0.1428, 0.0292, 0.2765], ["Cu", "4e", 0.4289, 0.6541, 0.4564], ["Te", "4e", 0.3805, 0.1088, 0.7228], ["S", "4e", 0.0948, 0.7277, 0.4999]], "relaxed_in": "r²SCAN", "starting_structure": "a measured one from the Crystallography Open Database"}, "values": {"host_band_gap_eV": 1.07, "stable_charges": [0, -1], "transition_levels": [{"charges": "0/-1", "above_valence_band_eV": 0.01, "below_conduction_band_eV": 1.05, "kind": "shallow acceptor"}], "formation_energy_with_fermi_level_at_valence_band_top_eV": {"0": 1.57, "-1": 1.59}, "formation_energy_with_fermi_level_in_mid_gap_eV": 1.05, "growth_for_these_energies": {"favours_the_defect": "most", "chemical_potentials_from_elements_at_0_K_eV": {"Mg": -2.43, "La": -4.91}, "in_equilibrium_with": ["solid CuTe from our own calculations", "solid MgS from the Materials Project"]}}, "ground_state": {"method": "r²SCAN", "program": "our DFT code", "energy_above_hull_meV_per_atom": 0, "magnetic_order": "none"}, "notes_on_the_results": {"notes": ["Aligned by the mean electrostatic potential, HSE06's valence-band top lies 0.37 eV below r²SCAN's, and its conduction-band bottom level with r²SCAN's, whose gap is 0.69 eV with the supercell's settings. These values leave out spin–orbit coupling, which narrows the ground state's gap by 0.14 eV. Unless it is said below, a deep level stays put while those edges move, so its depth changes by that edge's shift.", "The level (0/−1) is shallow: no deeper state of its hole was found by a search that began in PBEsol, and a hydrogen-like model with a calculated band mass of 0.53 free-electron masses binds it by roughly 0.015 eV.", "At a charge of −1, it has 4 S at 2.53 to 3.08 Å, 1 Te at 3.10 Å and 1 Cu at 3.52 Å, where La had 4 S at 2.88 to 3.04 Å, 4 Te at 3.26 to 3.63 Å and 1 Cu at 3.47 Å (of which 3 Te are now 3.49 to 4.16 Å away), and lies 0.6 Å off the site.", "Much of the conduction-band bottom lies on La, whose 4f levels r²SCAN misplaces, so the defect's levels are less sure than usual."]}, "run_times": {"this_property": ["Our DFT code, r²SCAN single point (16 atoms, 24 k-points): 17 s on 4 vCPUs (AMD EPYC).", "Our DFT code, HSE06 single point, 2 runs (16 atoms, 48 k-points): 2.9 min each on 32 vCPUs (AMD EPYC).", "Our DFT code, r²SCAN single point with band energies (16 atoms, 54 k-points, bands at 4 k-points): 23 s on 4 vCPUs (AMD EPYC).", "Our DFT code, r²SCAN DFPT Γ-point phonons, permittivity and Born charges with their ground state (16 atoms, 112 k-points, further k-points of its own for the field's response): 10 min on 16 vCPUs (AMD EPYC).", "pydefect, finite-size charge corrections, 7 runs: 2 to 3 s each on 4 vCPUs (AMD EPYC), summing to 20 s.", "Its runs, timed or not, include those on the perfect crystal, and any on an element, but not those behind its hull of competing phases."]}}